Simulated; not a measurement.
{"formula": "Ni2MnTe6", "space_group": "C2/m", "property": "one free layer's structure and bands, and the energy to peel it off the crystal", "method": {"name": "r²SCAN+rVV10", "program": "dft", "known_error": "Layers with moments or a Hubbard U are all but untested against measurement, and in our tests of r²SCAN+rVV10 on others its exfoliation energies lay within the wide scatter of measurements for three crystals and 35% under the one measurement for a fourth, and of gapless layers only graphene has been compared, whose work function it put 0.3 eV too low."}, "notes": ["Energies are for each Å² that the layer has in the crystal.", "The layer's values leave out spin–orbit coupling.", "The free layer keeps the order of spins that it has within the crystal, and no other was tried.", "r²SCAN can give a metal moments that the real one lacks, so the layer's may be false, and so may the bands that it has with them.", "The shortest contact between the crystal's layers is Te–Te.", "The layer was relaxed with about 14 Å of vacuum between its images, keeping its symmetry, and wasn't tested for distortions or unstable vibrations. Its cell is converged to about 0.3% by its stress, with any steps made between relaxations in fixed cells.", "The space group and the ground state are the bulk crystal's, as are the sizes of the errors in the later notes, though their warnings about the method hold for the layer too.", "The remaining notes are on the crystal's structure and ground state.", "r²SCAN+rVV10 can give a metal moments that are too large, or that the real one lacks, and can choose the wrong order."], "caution": "Some of these results are doubtful; see the notes after them.", "structure": {"free_layer": {"layer_group_in_its_standard_setting": "c2/m11", "cell": {"a": 3.725, "b": 19.312, "gamma": 90.0}, "columns": ["element", "x", "y", "height_Å", "moment_within_its_sphere_μB"], "atoms": [["Ni", 0.0, 0.1659, -0.01, 0.1], ["Ni", 0.5, 0.6659, -0.01, -0.1], ["Ni", 0.0, 0.8341, 0.01, 0.1], ["Ni", 0.5, 0.3341, 0.01, -0.1], ["Mn", 0.0, 0.5, 0.0, 3.57], ["Mn", 0.5, 0.0, 0.0, -3.57], ["Te", 0.0, 0.9403, -1.574, 0.11], ["Te", 0.5, 0.4403, -1.574, -0.11], ["Te", 0.0, 0.6161, -1.494, -0.05], ["Te", 0.5, 0.1161, -1.494, 0.05], ["Te", 0.0, 0.2786, -1.346, 0.0], ["Te", 0.5, 0.7786, -1.346, 0.0], ["Te", 0.0, 0.7214, 1.346, 0.0], ["Te", 0.5, 0.2214, 1.346, 0.0], ["Te", 0.0, 0.3839, 1.494, -0.05], ["Te", 0.5, 0.8839, 1.494, 0.05], ["Te", 0.0, 0.0597, 1.574, 0.11], ["Te", 0.5, 0.5597, 1.574, -0.11]], "relaxed_in": "r²SCAN+rVV10"}, "bulk_crystal": {"cell": {"a": 12.096, "b": 3.794, "c": 10.676, "beta": 114.11}, "sites": [["Ni", "4i", 0.333, 0, 0.6653], ["Mn", "2a", 0, 0, 0], ["Te", "4i", 0.009, 0, 0.257], ["Te", "4i", 0.3213, 0, 0.4214], ["Te", "4i", 0.3268, 0, 0.9042]], "relaxed_in": "r²SCAN+rVV10", "starting_structure": "a calculated one from the Alexandria database"}}, "values": {"exfoliation_energy_meV_per_Å2": 27.0, "exfoliation_energy_meV_per_atom": 113, "exfoliation_energy_from_a_better_stacking_meV_per_Å2": 28.4, "layer_band_gap_eV": 0.0, "layer_states_at_fermi_level_per_eV_per_atom": 0.51, "layer_work_function_eV": 4.76, "layer_magnetic_order": "antiferromagnetic", "layer_thickness_between_outermost_nuclei_Å": 3.15, "layer_strain_when_freed_percent": {"least": -2.4, "greatest": -1.8}, "layer_spacing_in_the_crystal_Å": 5.96, "shortest_contact_between_layers_Å": 3.71}, "ground_state": {"method": "r²SCAN+rVV10", "program": "dft", "energy_above_hull_meV_per_atom": 37, "magnetic_order": "antiferromagnetic", "kind_of_order_is_decided_in_this_method": false}, "notes_on_the_results": {"notes": ["By an estimate from runs of rigid layers, the crystal would gain 1.4 meV/Å² by sliding its layers to another stacking.", "The cell given is the layer's magnetic one, with 2 times the area of its chemical cell.", "The remaining notes are on the crystal's structure and ground state.", "Started from a learned potential's guess instead, DFT relaxes the crystal into another form, with space group C2/m and 24.02 Å³ per atom, which is 7 meV per atom lower, and which the energy above the hull doesn't count.", "The magnetic order is undecided, since the lowest states are too close to rank with confidence."]}, "run_times": {"this_property": ["r²SCAN+rVV10 single point, 11 runs (18 atoms, spin-polarised): from 19 s (45 k-points, cell with vacuum) to 2.2 min (495 k-points) on 16 vCPUs, summing to 13 min.", "r²SCAN+rVV10 relaxation in a fixed cell, 6 runs (18 atoms, 45 k-points, spin-polarised, cell with vacuum): from 30 s (5 steps) to 51 s (4 steps) on 16 vCPUs, summing to 3.8 min.", "r²SCAN+rVV10 single point with band energies (18 atoms, 45 k-points, bands at 86 k-points, spin-polarised, cell with vacuum): 79 s on 16 vCPUs (AMD EPYC).", "Together these used 4.8 vCPU-hours."]}}